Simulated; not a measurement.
{"formula": "Ag2MnGaS4", "space_group": "I-4", "property": "electric field gradients and quadrupole couplings", "method": {"name": "r²SCAN", "program": "dft", "known_error": "In our tests on 74 crystals, none a known magnet or with a U, 83 quadrupole couplings lay typically 10% from the measured ones, but small ones can be far off, and in four salts with nearly degenerate d orbitals Fe's Mössbauer splittings were mostly 1.6 to 3 times too large."}, "notes": ["The gradients are for atoms at rest. Vzz is the tensor's principal value of largest size. A coupling is the size of eQVzz/h, for the isotope's tabulated quadrupole moment Q (Stone, IAEA, INDC(NDS)-0833, 2021). A site's number counts its element's sites in the structure's order.", "The gradients are those of the magnetic state, whose order, uneven filling of the orbitals or slight distortion can give a site a gradient or an asymmetry that the structure's symmetry forbids. Where it makes a site's atoms differ, the largest is given. An NQR line leaves out the hyperfine field of that order, which would split it.", "The remaining notes are on the crystal's structure and ground state.", "Without a U, r²SCAN can turn an insulating sulfide or selenide with moments into a metal, as r²SCAN did GaV₄S₈ in our tests, though most such metals had no gap in HSE06 either.", "r²SCAN can give a metal moments that are too large, or that the real one lacks, and can choose the wrong order."], "caution": "Some of these results are doubtful; see the notes after them.", "values": {"sites": {"Ag1": {"Vzz_1e21_V_per_m2": 1.91, "asymmetry": 0.0}, "Ag2": {"Vzz_1e21_V_per_m2": 2.87, "asymmetry": 0.0}, "Mn": {"Vzz_1e21_V_per_m2": -0.91, "asymmetry": 0.0, "isotope": "55Mn", "quadrupole_coupling_size_MHz": 7.24, "highest_NQR_line_MHz": 2.17}, "Ga": {"Vzz_1e21_V_per_m2": -0.39, "asymmetry": 0.0, "Vzz_axis": "along c", "isotope": "69Ga", "quadrupole_coupling_size_MHz": 1.6, "highest_NQR_line_MHz": 0.798}, "S": {"Vzz_1e21_V_per_m2": 5.52, "asymmetry": 0.07, "isotope": "33S", "quadrupole_coupling_size_MHz": 9.26, "highest_NQR_line_MHz": 4.63}}}, "structure": {"cell": {"a": 5.662, "c": 10.79}, "sites": [["Ag", "2a", 0, 0, 0], ["Ag", "2c", 0, 0.5, 0.25], ["Mn", "2b", 0, 0, 0.5], ["Ga", "2d", 0, 0.5, 0.75], ["S", "8g", 0.2181, 0.255, 0.6272]], "relaxed_in": "r²SCAN", "starting_structure": "a calculated one from the Alexandria database"}, "ground_state": {"method": "r²SCAN", "program": "dft", "energy_above_hull_meV_per_atom": 41, "magnetic_order": "ferromagnetic"}, "notes_on_the_results": {"notes": ["By Löwdin's projections, Ga's p orbital along the axis of Vzz holds 0.58 electrons, and the two across it 0.57 each on average. These counts move charge from anions to cations, so they compare only between sites with like neighbours, and to about 0.03 electron. In our tests an imbalance of under 0.2 electron followed the gradient poorly.", "At Ag1, Ag2, Mn and S, a coarser mesh of k-points may change the gradient by up to a quarter, or by 0.04 × 10²¹ V/m² where it is small.", "The remaining notes are on the crystal's structure and ground state.", "The Mn ions lie on a symmetry axis and, by a rough count from the net moment, may have their d level partly filled. Uniform strains that split it led to no clearly lower state, but no run started from a Jahn–Teller distortion that alternates from ion to ion. So r²SCAN could have missed a gap that needs such a distortion, or an order of the orbitals or charges."]}, "run_times": {"this_property": ["r²SCAN single point with electric field gradients, 2 runs (8 atoms, spin-polarised): 51 s (1,024 k-points) and 88 s (2,304 k-points) on 16 vCPUs (AMD EPYC).", "r²SCAN single point (8 atoms, 576 k-points, spin-polarised): 35 s on 16 vCPUs (AMD EPYC).", "Together these used 46 vCPU-minutes."]}}